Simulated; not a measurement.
{"formula": "SnSe", "space_group": "Cmcm", "property": "point defect", "of": {"defect": "interstitial Sn"}, "method": {"name": "HSE06 supercell at one k-point, with the atoms held where r²SCAN+rVV10 left them after a search in PBEsol, and corrected for its size", "program": "VASP 6.6.1, with our DFT code for the band gap and the permittivities, and pydefect 0.10.1 for the correction", "known_error": "This sort of defect wasn't checked systematically, but donors' levels deeper than 0.1 eV were 0.3 eV from measured ones on average, and anion vacancies' 0.5 eV."}, "notes": ["Only the nearest neighbours are listed, so longer bonds may be left out.", "A shallow level's depth isn't the hybrid's own, since the model takes its mass and permittivity from the study in r²SCAN.", "The remaining notes are on the crystal's structure and ground state.", "A real form can lie above another if it is made at high pressure or temperature. DFT can also misrank two forms, as r²SCAN puts rutile above anatase, and hcp Co above bcc."], "caution": "Some of these results are doubtful; see the notes after them.", "structure": {"cell": {"a": 4.249, "b": 11.787, "c": 4.224}, "sites": [["Sn", "4c", 0, 0.1252, 0.25], ["Se", "4c", 0, 0.3547, 0.25]], "relaxed_in": "r²SCAN+rVV10", "starting_structure": "a measured one from the Crystallography Open Database"}, "values": {"host_band_gap_eV": 0.48, "stable_charges": [2, 1, 0], "further_charges_may_be_stable": true, "transition_levels": [{"charges": "+2/+1", "above_valence_band_eV": 0.48, "below_conduction_band_eV": 0.0, "kind": "shallow donor"}, {"charges": "+1/0", "above_valence_band_eV": 0.48, "below_conduction_band_eV": 0.0, "kind": "shallow donor"}]}, "ground_state": {"method": "r²SCAN+rVV10", "program": "our DFT code", "energy_above_hull_meV_per_atom": 20, "magnetic_order": "none"}, "notes_on_the_results": {"notes": ["By its imaginary polar vibration the perfect crystal would distort at 0 K, and these numbers are for the undistorted form.", "Charges from +4 to 0 were calculated, in a supercell of 48 atoms whose images lie 11.8 Å apart. There, at one mean-value k-point, away from Γ, VASP relaxed 22 defect structures with PBEsol, and then, with r²SCAN+rVV10, the best at each charge that the defect held. A relaxation stops, often at its first step in the second functional, once it is predicted to gain under 4 meV more in the first or 8 meV in the second, and that gain is counted. One that runs out of steps may have up to 50 meV left. The size correction (after Kumagai and Oba) uses a static permittivity taken as 21 to over 200 by axis. In our DFT code's perturbation theory with r²SCAN a polar vibration is imaginary, at 68i cm⁻¹, so the crystal has no static permittivity of its own, and that vibration is taken as real and very soft.", "VASP then ran HSE06 on five of the defect's structures and on the perfect cell, with the atoms held. Those are the states that were stable in r²SCAN or might become so, and the hybrid hasn't tested any other charge. The valence-band top is the perfect cell's highest level, moved by r²SCAN's step from its k-point to the true top, and the gap of 0.5 eV is HSE06's by our DFT code. These values leave out spin–orbit coupling, which narrows the ground state's gap by 0.03 eV.", "As the Fermi level rises through the gap, the defect's charge goes from +2 to +1, then 0. (+2/+1) is shallow: no deeper state of its electron was found, and a hydrogen-like model with a calculated band mass of 0.2 free-electron masses binds it by under 0.01 eV. (+1/0) is shallow: no deeper state of its electron was found, and a hydrogen-like model with a calculated band mass of 0.2 free-electron masses binds it by under 0.01 eV. No negative state was found to be stable in the gap.", "Counting from the valence-band top, the study from r²SCAN+rVV10's energies, in the same gap, has (+2/+1) shallow, under 0.01 eV from the conduction-band bottom by a hydrogen-like model; (+1/0) shallow, under 0.01 eV from the conduction-band bottom by a hydrogen-like model.", "At a charge of +2, it has 3 Se at 2.75 to 2.85 Å and 2 Sn at 2.80 to 3.29 Å, and one Sn atom has moved 1.4 Å away from it.", "No run was made at a negative charge, since the search stops where PBEsol shows no level of the defect's own for more electrons, so such a state isn't ruled out.", "These further numbers aren't settled. Another state at a charge of +1 isn't counted, since some of the charge is in a band. If it is counted, then by HSE06's own states, at +3, +2, +1 and 0, (+2/+1) lies 0.48 eV inside the conduction band. The energy of so spread an electron depends on the cell. At its one k-point, the perfect crystal's lowest empty level lies 0.77 eV above the conduction-band bottom, and the electron gains up to 0.10 eV by exchange with itself.", "The remaining notes are on the crystal's structure and ground state.", "The crystal lies 20 meV per atom above another structure of this formula, one from the Materials Project in space group Pnma.", "In r²SCAN+rVV10, a gap as narrow as this crystal's is often half the real one, or less."]}, "run_times": {"this_property": ["Our DFT code, r²SCAN single point, 2 runs (4 atoms): 4 s (120 k-points) and 7 s (420 k-points) on 4 vCPUs (AMD EPYC).", "Our DFT code, r²SCAN single point with band energies, 4 runs (4 atoms): from 5 s (192 k-points, bands at 4 k-points) to 7 s (216 k-points, bands at 24 k-points) on 4 vCPUs, summing to 26 s.", "Our DFT code, HSE06 single point with band energies (4 atoms, 189 k-points, bands at 10 k-points): 85 s on 16 vCPUs (Intel Xeon).", "Our DFT code, r²SCAN DFPT Γ-point phonons, permittivity and Born charges with their ground state (4 atoms, 420 k-points, 990-point k-mesh for the density and further k-points of its own for the field's response): 53 s on 16 vCPUs (AMD EPYC).", "pydefect, finite-size charge corrections, 24 runs: 2 to 4 s each on 4 vCPUs, summing to 62 s.", "Its runs, timed or not, include those on the perfect crystal, and the semilocal search for the defect's structures."]}}